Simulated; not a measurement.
{"material": "amorphous Si₀.₈Ca₀.₂O₁.₈ on 4H-SiC", "family": "amorphous insulators on GaN and silicon carbide", "design": {"channel": "4H-SiC", "host": "Si", "guest": "Ca", "share": 0.2, "nitrogen": 0}, "what": "one cell of amorphous Si₀.₈Ca₀.₂O₁.₈", "formula": "Ca8O72Si32", "method": "Quenched from the melt with the learned potential PET-MAD, which also gave the vibrations, and relaxed with its cell in r²SCAN (our DFT code). The gap with vibrations is from one snapshot, so its difference from the gap at rest is noisy. A gap is at Γ. It passes over one filled level for every 20 anions, and up to as many empty ones that are spread over fewer than ten atoms. The optical permittivity is from r²SCAN in VASP.", "check_against_measurements": {"summary": "Barriers for holes were compared with 18 photoemission values from three groups, mostly of simple oxides on GaN. A change of insulator within one group's values was 0.63 eV off, against 1.03 eV for predicting no change, but among the metal oxides alone it was hardly better than predicting no change. Barriers for electrons failed the same check (1.6 eV off, no better than no change), and oxynitrides, the interface's own dipole and the other properties are unchecked.", "properties": {"barrier for holes": {"bar": "missed, with an error in a change of 0.63 eV, where 0.5 was allowed and predicting no change gives 1.03", "least_change_taken_as_resolved": "0.65 eV"}}, "failed": {"barrier for electrons": "an error in a change of 1.63 eV, against a bar of 0.50 and 1.60 for predicting no change"}}, "known_limit": "Against 12 measured cases on GaN and SiC, ten of this method's conduction edges were within about 0.8 eV, as often high as low. MgO's was about 3 eV too low, and that of an oxide of Al and Ti 1.5 eV too high. So a change in the barrier for electrons between insulators was no better than predicting none.", "caveats": ["By our own rule, a cell is partly crystallised if its cations' strongest Bragg peak is over half a perfect crystal's. Glassy ones have 0.15 to 0.4 of it, and some lie between.", "The hybrid's gaps of these glasses can miss those of real films by about 2 eV either way. Silica's is 9.9 eV against a measured 8.9 (Afanas'ev and Stesmans, 2000), and MgO's barriers on GaN are 2.3 eV for holes and 0.1 for electrons, against a measured 1.2 and 2.8 (Supardan and colleagues, 2019)."], "quench_ps": 13.8, "partly_crystallised": false, "density_g_cm3": 2.374, "optical_permittivity_zz": 2.254, "gap_ev": {"r2scan": 4.98, "hse06": 6.057, "dielectric_dependent_pbe0": 8.725, "dielectric_dependent_pbe0_with_vibrations": 8.465}, "cations": {"Ca": {"anions_around": 5.25, "median_bond_angstrom": 2.383}, "Si": {"anions_around": 4.031, "median_bond_angstrom": 1.624}}, "largest_force_left_ev_angstrom": 0.048, "structure_from_learned_potential": {"lattice_angstrom": [[11.764, 0.0, 0.0], [0.0, 11.764, 0.0], [0.0, 0.0, 11.764]], "sites_fractional": [["O", 0.9179, 0.9834, 0.4798], ["Si", 0.472, 0.0366, 0.1996], ["Si", 0.5899, 0.5098, 0.7431], ["Ca", 0.891, 0.2635, 0.4864], ["Si", 0.6841, 0.9335, 0.7344], ["O", 0.4938, 0.4743, 0.2258], ["O", 0.8265, 0.9492, 0.2785], ["O", 0.1152, 0.838, 0.055], ["Si", 0.2142, 0.5814, 0.1535], ["O", 0.9415, 0.9315, 0.9037], ["O", 0.5998, 0.8992, 0.6312], ["Si", 0.3287, 0.1858, 0.3431], ["Si", 0.4043, 0.7116, 0.0291], ["O", 0.0181, 0.9468, 0.6793], ["O", 0.0579, 0.198, 0.4242], ["O", 0.9474, 0.4146, 0.0907], ["O", 0.4063, 0.7728, 0.6161], ["O", 0.569, 0.7788, 0.4482], ["O", 0.5549, 0.3895, 0.437], ["Ca", 0.562, 0.1219, 0.4911], ["Si", 0.306, 0.9887, 0.4954], ["Si", 0.799, 0.4547, 0.6641], ["Ca", 0.3723, 0.6558, 0.7649], ["Si", 0.7202, 0.994, 0.2027], ["O", 0.7456, 0.1275, 0.1801], ["O", 0.3805, 0.3125, 0.3316], ["Si", 0.0303, 0.4509, 0.7563], ["O", 0.9164, 0.6166, 0.9826], ["O", 0.7302, 0.1796, 0.4044], ["Si", 0.9981, 0.514, 0.0049], ["O", 0.982, 0.7232, 0.5555], ["Si", 0.6268, 0.7259, 0.8883], ["O", 0.9171, 0.3922, 0.6938], ["O", 0.1161, 0.5641, 0.0602], ["O", 0.3276, 0.1688, 0.9774], ["O", 0.953, 0.5995, 0.3738], ["Si", 0.0694, 0.525, 0.3596], ["O", 0.8272, 0.3212, 0.2623], ["Si", 0.932, 0.6677, 0.675], ["O", 0.5253, 0.2192, 0.8878], ["Si", 0.0832, 0.1554, 0.2987], ["O", 0.4654, 0.4786, 0.7816], ["Si", 0.7252, 0.2268, 0.2757], ["Si", 0.4538, 0.213, 0.0076], ["O", 0.6975, 0.4203, 0.7495], ["O", 0.9095, 0.7702, 0.7585], ["O", 0.0261, 0.5849, 0.7265], ["O", 0.4456, 0.9619, 0.4983], ["Si", 0.6691, 0.7136, 0.3818], ["Si", 0.9527, 0.343, 0.2049], ["O", 0.5094, 0.1253, 0.0983], ["O", 0.6435, 0.0485, 0.796], ["O", 0.2474, 0.8987, 0.4117], ["O", 0.0309, 0.4367, 0.8911], ["O", 0.2988, 0.7602, 0.9414], ["Si", 0.9433, 0.9493, 0.3509], ["O", 0.4421, 0.1137, 0.3131], ["O", 0.4919, 0.7386, 0.9066], ["O", 0.2411, 0.6022, 0.6358], ["O", 0.686, 0.7095, 0.0136], ["O", 0.0438, 0.0198, 0.2873], ["O", 0.6019, 0.2844, 0.2529], ["O", 0.514, 0.1825, 0.6661], ["O", 0.0254, 0.4102, 0.3009], ["O", 0.6616, 0.5774, 0.3992], ["O", 0.2182, 0.1641, 0.2659], ["O", 0.2456, 0.1726, 0.7742], ["Si", 0.5065, 0.3664, 0.3095], ["Si", 0.5275, 0.1207, 0.7877], ["Si", 0.5009, 0.8435, 0.5524], ["O", 0.2419, 0.9804, 0.6138], ["O", 0.9895, 0.8175, 0.3507], ["O", 0.3114, 0.3906, 0.5641], ["O", 0.1383, 0.4009, 0.6886], ["O", 0.5925, 0.9836, 0.2545], ["O", 0.1205, 0.4946, 0.4816], ["Ca", 0.9163, 0.797, 0.0296], ["Si", 0.4184, 0.4642, 0.1084], ["Si", 0.9956, 0.8741, 0.7973], ["Si", 0.2979, 0.0872, 0.8667], ["O", 0.0141, 0.2201, 0.197], ["O", 0.498, 0.7776, 0.114], ["O", 0.4496, 0.3433, 0.0524], ["O", 0.4369, 0.5719, 0.0246], ["O", 0.2275, 0.9792, 0.9132], ["O", 0.821, 0.5906, 0.6497], ["O", 0.9387, 0.1477, 0.6264], ["O", 0.5838, 0.5392, 0.6053], ["O", 0.3692, 0.9586, 0.1708], ["O", 0.2993, 0.6906, 0.1393], ["Si", 0.1888, 0.8491, 0.9412], ["Ca", 0.2182, 0.8667, 0.2232], ["Ca", 0.376, 0.3158, 0.7207], ["Si", 0.9149, 0.0158, 0.6156], ["O", 0.7925, 0.75, 0.4341], ["O", 0.643, 0.62, 0.8048], ["O", 0.287, 0.4645, 0.1493], ["O", 0.6723, 0.735, 0.246], ["O", 0.7117, 0.8991, 0.1009], ["O", 0.3023, 0.1315, 0.4694], ["Si", 0.6347, 0.7805, 0.1214], ["Ca", 0.1433, 0.1512, 0.6177], ["O", 0.1565, 0.5967, 0.2801], ["O", 0.6872, 0.8339, 0.828], ["Ca", 0.1983, 0.7924, 0.5898], ["Si", 0.9259, 0.7214, 0.4279], ["Si", 0.6372, 0.4827, 0.4935], ["Si", 0.2122, 0.4774, 0.588], ["O", 0.4208, 0.0383, 0.8194], ["O", 0.1206, 0.8122, 0.8216], ["O", 0.7998, 0.9648, 0.6688], ["O", 0.7563, 0.4162, 0.5351]]}, "structure_after_r2scan": {"lattice_angstrom": [[12.12, -0.373, -0.113], [-0.373, 12.051, 0.353], [-0.113, 0.353, 11.378]], "sites_fractional": [["O", 0.9184, 0.9803, 0.4919], ["Si", 0.4692, 0.0383, 0.1866], ["Si", 0.5987, 0.5064, 0.7523], ["Ca", 0.9076, 0.2762, 0.5084], ["Si", 0.6813, 0.9456, 0.7229], ["O", 0.4935, 0.443, 0.2181], ["O", 0.7971, 0.964, 0.296], ["O", 0.1493, 0.8248, 0.0678], ["Si", 0.2221, 0.554, 0.1461], ["O", 0.9587, 0.9118, 0.9268], ["O", 0.6099, 0.9373, 0.5993], ["Si", 0.3087, 0.1714, 0.3346], ["Si", 0.4102, 0.6946, 0.0267], ["O", 0.0209, 0.9516, 0.6956], ["O", 0.0611, 0.2066, 0.4378], ["O", 0.9514, 0.4528, 0.1137], ["O", 0.448, 0.7649, 0.627], ["O", 0.5849, 0.7913, 0.4404], ["O", 0.5418, 0.3978, 0.4485], ["Ca", 0.5744, 0.1063, 0.4762], ["Si", 0.3023, 0.9603, 0.491], ["Si", 0.7952, 0.4646, 0.6599], ["Ca", 0.3935, 0.6348, 0.7606], ["Si", 0.699, 0.0118, 0.2121], ["O", 0.7355, 0.1423, 0.1846], ["O", 0.3804, 0.2873, 0.3543], ["Si", 0.0188, 0.4645, 0.7566], ["O", 0.9477, 0.6455, 0.9944], ["O", 0.7535, 0.1846, 0.4161], ["Si", 0.0054, 0.533, 0.0065], ["O", 0.9824, 0.737, 0.5497], ["Si", 0.6256, 0.7271, 0.8839], ["O", 0.9114, 0.406, 0.6826], ["O", 0.1382, 0.5526, 0.0353], ["O", 0.3369, 0.1516, 0.9659], ["O", 0.9749, 0.6327, 0.3543], ["Si", 0.0587, 0.5311, 0.3653], ["O", 0.7993, 0.3413, 0.244], ["Si", 0.9294, 0.6771, 0.6732], ["O", 0.5268, 0.219, 0.868], ["Si", 0.0665, 0.1771, 0.3043], ["O", 0.4769, 0.4612, 0.7815], ["Si", 0.7221, 0.2319, 0.2856], ["Si", 0.4569, 0.211, 0.9909], ["O", 0.7039, 0.4257, 0.7574], ["O", 0.9108, 0.7711, 0.7597], ["O", 0.0244, 0.5973, 0.7193], ["O", 0.4382, 0.9474, 0.4809], ["Si", 0.6733, 0.7199, 0.3793], ["Si", 0.9304, 0.3672, 0.2217], ["O", 0.5184, 0.1332, 0.0893], ["O", 0.644, 0.0507, 0.7901], ["O", 0.2407, 0.8704, 0.4101], ["O", 0.9978, 0.4514, 0.8946], ["O", 0.3082, 0.7508, 0.9397], ["Si", 0.9208, 0.9678, 0.3529], ["O", 0.3955, 0.1004, 0.2753], ["O", 0.495, 0.7294, 0.9047], ["O", 0.2467, 0.6043, 0.6474], ["O", 0.6896, 0.7394, 0.0102], ["O", 0.0088, 0.052, 0.2852], ["O", 0.5904, 0.2601, 0.295], ["O", 0.5208, 0.1768, 0.644], ["O", 0.9775, 0.421, 0.3445], ["O", 0.643, 0.5874, 0.3898], ["O", 0.195, 0.1837, 0.2615], ["O", 0.2666, 0.1582, 0.7514], ["Si", 0.5, 0.3493, 0.3244], ["Si", 0.5328, 0.1189, 0.7743], ["Si", 0.5153, 0.8485, 0.5421], ["O", 0.2494, 0.947, 0.6183], ["O", 0.9643, 0.8433, 0.331], ["O", 0.2918, 0.4031, 0.5675], ["O", 0.1264, 0.4162, 0.7055], ["O", 0.5794, 0.0131, 0.277], ["O", 0.1111, 0.5167, 0.4941], ["Ca", 0.963, 0.8003, 0.0804], ["Si", 0.4149, 0.4443, 0.0991], ["Si", 0.0005, 0.864, 0.8131], ["Si", 0.3118, 0.0735, 0.8529], ["O", 0.9957, 0.2561, 0.2134], ["O", 0.5014, 0.7533, 0.1195], ["O", 0.4419, 0.3353, 0.0322], ["O", 0.4321, 0.5578, 0.0156], ["O", 0.2404, 0.9641, 0.9006], ["O", 0.8202, 0.5986, 0.6505], ["O", 0.9518, 0.145, 0.6376], ["O", 0.5927, 0.5459, 0.61], ["O", 0.4007, 0.9358, 0.1414], ["O", 0.3119, 0.6609, 0.1423], ["Si", 0.2059, 0.8353, 0.9411], ["Ca", 0.27, 0.8303, 0.2228], ["Ca", 0.3928, 0.3091, 0.6908], ["Si", 0.9195, 0.0173, 0.6285], ["O", 0.7969, 0.7356, 0.4368], ["O", 0.6442, 0.6124, 0.8238], ["O", 0.2886, 0.4407, 0.1461], ["O", 0.6866, 0.7516, 0.241], ["O", 0.6709, 0.9283, 0.1067], ["O", 0.2845, 0.0973, 0.4578], ["Si", 0.6306, 0.7944, 0.118], ["Ca", 0.1478, 0.115, 0.6122], ["O", 0.1519, 0.5578, 0.2668], ["O", 0.6679, 0.8293, 0.7964], ["Ca", 0.1798, 0.7733, 0.6142], ["Si", 0.9276, 0.7352, 0.4172], ["Si", 0.6299, 0.4918, 0.4927], ["Si", 0.2037, 0.4857, 0.6002], ["O", 0.431, 0.0313, 0.8126], ["O", 0.1202, 0.8021, 0.8291], ["O", 0.8062, 0.9708, 0.6857], ["O", 0.7474, 0.4321, 0.5294]]}, "run_times": ["r²SCAN and HSE06 on the channel's crystal in our DFT code (8 atoms): 8 s on 16 vCPUs (Intel Xeon).", "melt, quench and vibrations of the glass with PET-MAD, 6 runs (112 atoms): 963 to 2,879 s each on 4 vCPUs (AMD EPYC, Intel Xeon).", "r²SCAN relaxation of the glass in our DFT code, 6 runs (112 atoms): 143 to 340 s each on 16 vCPUs (AMD EPYC).", "levels of the glass in our DFT code, once with HSE06 and twice with dielectric-dependent PBE0, 6 runs (112 atoms): 212 to 683 s each on 16 vCPUs (AMD EPYC, Intel Xeon).", "melt and quench of the insulator on the channel with PET-MAD, 10 runs (292 atoms): 801 to 4,091 s each on 16 vCPUs (AMD EPYC, Intel Xeon).", "r²SCAN relaxation of the stack in our DFT code, 10 runs (388 atoms): 167 to 301 s each on 16 vCPUs (AMD EPYC)."]}